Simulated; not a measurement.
{"formula": "SrLaSn2", "space_group": "P4/mmm", "property": "orbital make-up of the electronic states", "method": {"name": "r²SCAN, with Löwdin's projections of the states", "program": "our DFT code", "known_error": "In our tests on 61 crystals, our DFT code and VASP agreed within 0.05 eV on a centre and 1 point on a share nine times in ten, but another choice of orbitals often changes a share by 10 to 60% of itself, and typically moves a centre by 0.1 eV, or by 0.3 for an early metal's d and 0.7 for a metal's p."}, "notes": ["Our DFT code projects the states on free atoms' orbitals, made orthogonal by Löwdin's method, and our own script averages over energy, so counts and shares are approximate.", "A shell's centre is the mean energy of the middle 80% of its filled states, over all its element's atoms, and its marks are the means around their 10% and 90% points. Its count includes its share of the bonds, so a formally empty shell has one too.", "Energies are from the Fermi level, and states are counted down to −12 eV, or −17 for La 5d, Sn 5s and Sn 5p. A shell may have gaps between its marks, so its centre is a mean and needn't be a level. Weight in a distant band can pull a mark far out, and the centre too.", "Densities of states are of both spins, and are converged to about 5%, except beside narrow peaks and in dips. Those at the Fermi level are averaged over about 0.1 eV, so beside a steep edge they take in its tail.", "The rest of the states lies in shells that aren't named, such as most elements' outer s, or in no orbital, as between the atoms. Most metals' empty p shells aren't projected on, so their neighbours' counts and shares take in part of that weight.", "The empty d shell of Sr is projected on for the shares, and not for the counts.", "The d shells of Sr and La are wide enough to take in part of the neighbours' states, so their weight in the filled states and at the Fermi level can be too high.", "The f shell of La is empty in the free atom, so its count is mixed in from other states, and its weight in the filled states and at the Fermi level depends much on the projection.", "These states are calculated without spin–orbit coupling, which would split Sn 5p."], "values": {"filled_shells": {"La 5d": {"electrons_per_atom": 2.1, "centre_eV": -2.17, "lower_mark_eV": -6.8, "upper_mark_eV": -0.4}, "La 4f": {"electrons_per_atom": 0.2, "centre_eV": -1.18, "lower_mark_eV": -3.6, "upper_mark_eV": -0.2}, "Sn 5s": {"electrons_per_atom": 1.6, "centre_eV": -7.1, "lower_mark_eV": -8.1, "upper_mark_eV": -4.3}, "Sn 5p": {"electrons_per_atom": 3.1, "centre_eV": -1.87, "lower_mark_eV": -3.5, "upper_mark_eV": -0.6}}, "states_at_the_fermi_level_per_eV_per_atom": 0.54, "mean_states_per_eV_per_atom_in_ranges_from_the_fermi_level": {"−1.5 to 0 eV": 0.6, "−0.3 to 0 eV": 0.47, "0 to 0.3 eV": 0.71, "0 to 1.5 eV": 0.78}, "shares_at_the_fermi_level_percent": {"Sn 5p": 42, "La 5d": 31, "Sr 4d": 13, "La 4f": 6, "Sn 5s": 4, "the rest": 5}, "states_at_the_fermi_level_per_eV_per_atom_of_its_element": {"Sr 4d": 0.27, "La 5d": 0.66, "La 4f": 0.12, "Sn 5s": 0.04, "Sn 5p": 0.46}}, "structure": {"cell": {"a": 3.679, "c": 9.245}, "sites": [["Sr", "1a", 0, 0, 0], ["La", "1b", 0, 0, 0.5], ["Sn", "2h", 0.5, 0.5, 0.2551]], "relaxed_in": "r²SCAN", "starting_structure": "a calculated one from the Alexandria database"}, "ground_state": {"method": "r²SCAN", "program": "our DFT code", "energy_above_hull_meV_per_atom": 115, "magnetic_order": "none"}, "notes_on_the_results": {"notes": ["Within 1.5 eV of the Fermi level the density of states, per eV and atom and averaged over about 0.1 eV, is highest (1.56) at the upper end of that range. Within 1.5 eV of the Fermi level it is lowest (0.35) at +0.70 eV."]}, "run_times": {"this_property": ["Our DFT code, r²SCAN single point with density of states, 2 runs (4 atoms, 400 k-points, 2,268-point k-mesh for the density of states): 46 to 53 s each on 4 vCPUs (Intel Xeon).", "Of these, the runs added for the analysis of the shells (methods run: r²SCAN) used 3.5 vCPU-minutes.", "Of these, the runs added for the analysis of the Fermi level (methods run: r²SCAN) used 3.1 vCPU-minutes.", "A calculation may also rest on runs that weren't added for it."]}}